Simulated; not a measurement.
{"formula": "Zr3Zn", "space_group": "Pm-3n", "property": "surface energy and work function", "of": {"face": "(1 0 0)", "termination": "half a plane of Zr, with Zr2Zn at 1.37 Å beneath it as cut"}, "method": {"name": "r²SCAN on a slab", "program": "dft", "known_error": "In our r²SCAN tests, work functions were 0.2 eV too low on average and up to 0.7 (37 faces of 16 crystals), and five elements' mean surface energies within 21% of measurement; compounds' are untested."}, "notes": ["The surface stress is rough: in our test on one face of a metal, it went from 0.8 to 1.9 N/m with the mesh and the thickness.", "The cut leaves half of one plane on each side, and a face that ends in a whole plane can have very different values.", "The cut breaks 29.9 Zr–Zr (2.74 to 3.36 Å) and 19.9 Zr–Zn (3.07 Å) bonds per nm², for the two new faces together.", "The slab is bare and stoichiometric. A learned potential (PET-OMat) chose its cut and starting positions, from which r²SCAN relaxed it. A reconstruction may have been missed, and no other thickness was tried."], "values": {"surface_energy_J_per_m2": 1.81, "work_function_eV": 3.52, "tensile_surface_stress_averaged_over_directions_N_per_m": 1.4, "outer_atoms_move_out_from_slab_middle_A": {"Zr": -0.17}}, "structure": {"cell": {"a": 5.485}, "sites": [["Zr", "6c", 0.25, 0, 0.5], ["Zn", "2a", 0, 0, 0]], "relaxed_in": "r²SCAN", "starting_structure": "a calculated one from the Alexandria database", "slab": {"atoms": 48, "thickness_A": 16.5, "surface_cell": {"a": 7.76, "b": 7.76, "gamma": 90.0}}}, "ground_state": {"method": "r²SCAN", "program": "dft", "energy_above_hull_meV_per_atom": 37, "magnetic_order": "none"}, "notes_on_the_results": {"notes": ["Another cut of this face gives 1.84 J/m², as the mean of its two sides."]}, "run_times": {"this_property": ["The learned potential PET-OMat, first guess at the structure, which DFT may not use (8 atoms): 11 s on 4 vCPUs (AMD EPYC).", "The learned potential PET-OMat, screening and relaxations of candidate slabs, 3 runs (at most 112 atoms): from 38 s (1 face) to 2.5 min (8 faces) on 16 vCPUs (AMD EPYC), summing to 3.8 min.", "r²SCAN relaxation in a fixed cell, 5 runs (cell with vacuum): from 55 s (24 atoms, 49 k-points, 5 steps) to 67 s (24 atoms, 35 k-points, 6 steps) on 16 vCPUs (Intel Xeon), summing to 5.1 min.", "r²SCAN single point, 6 runs: from 19 s (16 atoms, 588 k-points) to 2.2 min (24 atoms, 100 k-points, cell with vacuum) on 16 vCPUs, summing to 6.1 min.", "r²SCAN single point, 3 runs (8 atoms): from 63 s (1,200 k-points) to 2.9 min (1,218 k-points) on 4 vCPUs (Intel Xeon), summing to 5.8 min.", "Together these used 4.4 vCPU-hours.", "These runs were for 5 cuts of its faces together."]}}